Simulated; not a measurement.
{"series": "Crystals of Ba with 1 ligand bound by 1 O, 2 ligands bound by 5 C", "what_changes": "the ligands, or the crystal's form", "about": "These values are gathered from the members' own records, and the series may have further members that aren't given here. A pair of members is compared in the methods that have both. The methods disagree on it if two put it in opposite orders, each by more than any stated margin, and it's otherwise too close to tell if one is within that margin. Signs are counted likewise. A percentage is null where the mean size is within the margin. Agreement between methods doesn't show that they're right.", "quantities": [{"quantity": "the static energy of sublimation, in kJ/mol", "methods_and_checks": ["Plane-wave PAW DFT in VASP 6.6.1, at 520 eV, without spin–orbit coupling. rev-vdW-DF2 relaxed the crystal, with its cell and in its starting symmetry unless a mode at Γ proved clearly unstable, and the free molecule. r²SCAN-D4, r²SCAN+rVV10 and, in all but the dearest crystals, PBE0-D4 are single points on those structures. The compound is taken to stay this crystal and to evaporate whole: melting, other crystal forms, the loss of a ligand and decomposition weren't calculated, so a value doesn't show that it can be sublimed. In a check against measurements, rev-vdW-DF2 met our marks for enthalpies and temperatures, but missed our mark for changes between like compounds. They're mostly halides, carbonyls, cyclopentadienyls and β-diketonates, with no amide or alkoxide. Some vibrations, single points and gases' shapes were redone after its first scores. On 69 measured crystals the enthalpy's mean error was 13% in rev-vdW-DF2, 13% in r²SCAN-D4, 19% in r²SCAN+rVV10 and 11% in PBE0-D4, with biases of +8%, +3%, +17% and +3%. Part of that is the measurements', as two of one compound differ by 13% on average, in the 39 that have several. In rev-vdW-DF2 the change between 92 like pairs was off by 14 kJ/mol (81% of its mean size), with the right sign in 40 of the 53 changes of 10 kJ/mol or more. On 29, the kelvins at which a measured pressure is reached were off by 8%, 12%, 8% and 12%, in that order of methods, and the pressures by a mean 1.0, 1.6, 1.0 and 1.7 powers of ten. For the 16 metal-organics, hypothetical packings included, log10 of the calculated pressure over the measured one averaged +1.2, +1.9, +0.1 and +2.4, and 9 M(acac)3's entropies of sublimation were 12 to 20% too high, which r²SCAN+rVV10's high enthalpies offset. Hypothetical packings were off by 24% in 25 enthalpies and 15% in 6 temperatures, in rev-vdW-DF2. The worst temperature, ZrBr4's, was off by -44%."], "members": [{"member": "Ba(C5Me5)2(C4H10O) (C5Me5 is Cc1c(C)c(C)[c-](C)c1C; C4H10O is CCOCC) in P2_12_12_1, hypothetical, packed as its analogue in COD 4344097", "rev-vdW-DF2": 150.8, "r²SCAN-D4": 132.9, "r²SCAN+rVV10": 154.3, "PBE0-D4": 126.7}, {"member": "Ba(C14H23)2(thf) (C14H23 is CC(C)c1cc(C(C)C)c(C(C)C)[cH-]1; thf is C1CCOC1) in C2/c, hypothetical, packed as its analogue in COD 2005496", "note": "Free Ba(C14H23)2(thf) has 2 modes under 15 cm⁻¹ in size. Unless it's only a group's turning, such a mode swings too far in the harmonic model, and each may overstate the pressure two to four times.", "rev-vdW-DF2": 188.4, "r²SCAN-D4": 162.7, "r²SCAN+rVV10": 191.1, "PBE0-D4": 156.5}, {"member": "Ba(C17H29)2(thf) (C17H29 is CC(C)(C)c1cc(C(C)(C)C)[c-](C(C)(C)C)c1; thf is C1CCOC1) in P2_1/c, COD 7014040", "rev-vdW-DF2": 178.8, "r²SCAN-D4": 152.7, "r²SCAN+rVV10": 182.5, "PBE0-D4": 144.6}], "agreement": {"margin": 2.0, "all methods": {"on_each_member's_sign": {"agree": 3, "disagree": 0}, "on_each_pair's_order": {"agree": 3, "disagree": 0}}, "r²SCAN-D4 against rev-vdW-DF2": {"on_each_member's_sign": {"agree": 3, "disagree": 0}, "on_each_pair's_order": {"agree": 3, "disagree": 0}, "mean_difference": -23.2, "mean_absolute_difference_as_percent_of_the_mean_size": 13.5, "mean_absolute_difference_in_changes_between_members_as_percent_of_their_mean_size": 21.8}, "r²SCAN+rVV10 against rev-vdW-DF2": {"on_each_member's_sign": {"agree": 3, "disagree": 0}, "on_each_pair's_order": {"agree": 3, "disagree": 0}, "mean_difference": 3.3, "mean_absolute_difference_as_percent_of_the_mean_size": 1.9, "mean_absolute_difference_in_changes_between_members_as_percent_of_their_mean_size": 2.7}, "PBE0-D4 against rev-vdW-DF2": {"on_each_member's_sign": {"agree": 3, "disagree": 0}, "on_each_pair's_order": {"agree": 3, "disagree": 0}, "mean_difference": -30.1, "mean_absolute_difference_as_percent_of_the_mean_size": 17.4, "mean_absolute_difference_in_changes_between_members_as_percent_of_their_mean_size": 26.9}}}]}